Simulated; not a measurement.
{"formula": "HgSnS", "space_group": "P3m1", "property": "spin–orbit splittings at the band edges", "method": {"name": "r²SCAN with spin–orbit coupling", "program": "dft", "known_error": "In our tests on 11 semiconductors with no atom heavier than tellurium, r²SCAN's split-off energies were typically 5% under the measured ones (in Carrier and Wei, arXiv:cond-mat/0403409), while its gaps are usually too narrow, and its spin splittings have had only one test against measurement (Sakano et al., arXiv:1205.3005)."}, "notes": ["The bands, and so the gap, were made self-consistent with spin–orbit coupling, with no atom moved.", "Coordinates of k are in the reciprocal axes of the conventional cell."], "caution": "The crystal's structure or ground state is in some doubt; see the notes after the results.", "structure": {"cell": {"a": 3.705, "c": 7.263}, "sites": [["Hg", "1a", 0, 0, 0], ["Sn", "1b", "1/3", "2/3", 0.4065], ["S", "1c", "2/3", "1/3", 0.6091]], "relaxed_in": "r²SCAN+rVV10", "starting_structure": "a calculated one from the Alexandria database"}, "values": {"r²SCAN_gap_without_the_coupling_eV": 0.5, "r²SCAN_gap_with_the_coupling_eV": 0.44, "valence_top_at": "near k = (0.03, 0.03, 0)", "conduction_bottom_at": "M", "valence_spin_splitting_meV": 5, "valence_spin_splitting_coefficient_α_eV_Å": "under 0.05", "conduction_spin_splitting_meV": 0, "conduction_spin_splitting_coefficient_α_eV_Å": 0.18}, "ground_state": {"method": "r²SCAN+rVV10", "program": "dft", "energy_above_hull_meV_per_atom": 133, "magnetic_order": "none"}, "notes_on_the_results": {"notes": ["Without the coupling, neither edge is a threefold level that lies clear of the other bands, so no split-off energy is given.", "Spins at the valence edge: the band's two branches lie 5.1 meV apart. The edge lies 0.094 Å⁻¹ from Γ, where time reversal makes them meet, and 2.7 meV higher than the band there. Near Γ they have no splitting that is linear in k, or one with a coefficient under 0.05 eV Å. The fit gives about 0.042, which is too small to be resolved here.", "Spins at the conduction edge: the band's two branches lie within 1 meV of each other. Near M they part by 2αk, with a linear coefficient α of 0.18 eV Å roughly along [2 1 0], 0.05 along [0 1 0], and next to nothing at right angles to both. The spins keep mostly to one axis, along [0 1 0]. Their component along it makes up 93% of their squared length, with each direction of k weighted by its splitting squared. The points that are equivalent to it, or nearly, have other axes, and over them all the share is 46%. Rashba's pattern makes up 55% of the spins' squared length, with the same weights.", "The remaining notes are on the crystal's structure and ground state.", "Another structure of this formula, one from Alexandria in space group P2_1/m, lies 41 meV per atom below the crystal.", "In r²SCAN+rVV10, a gap as narrow as this crystal's is often half the real one, or less."]}, "run_times": {"this_property": ["r²SCAN single point, 2 runs (3 atoms): 5 s (144 k-points) and 9 s (500 k-points) on 4 vCPUs (AMD EPYC).", "r²SCAN single point with band energies, 3 runs (3 atoms, 375 k-points): from 6 s (bands at 15 k-points) to 14 s (bands at 208 k-points) on 4 vCPUs (AMD EPYC), summing to 28 s.", "r²SCAN+SOC single point with band energies (3 atoms, 243 k-points, with a search for the band edges over many further k-points): 22 s on 4 vCPUs (AMD EPYC).", "Together these used 4.3 vCPU-minutes."]}}